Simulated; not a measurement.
{"formula": "Pb5Ge3O11", "space_group": "P3", "property": "relaxed structure and ground state", "method": {"name": "r²SCAN", "program": "dft", "spin_orbit_shift_from": {"band gap": "r²SCAN+SOC", "formation energy": "r²SCAN+SOC"}, "in_general": "The crystal is relaxed with density functional theory in a plane-wave PAW code, using r²SCAN, a meta-GGA functional, with spin. DFT starts from a learned potential's guess (PET-MAD or PET-OMat) where that lies near the starting structure, and from the starting structure too where the guess goes far. A few collinear magnetic orders are tried wherever a moment survives, and the relaxation keeps the starting symmetry unless such an order lowers it. All this is at 0 K, for perfectly ordered crystals, without zero-point energy, spin–orbit coupling, a Hubbard U or long-range dispersion forces.", "caveats": ["The edges weren't searched for, so the gap with spin–orbit coupling may be narrower."]}, "values": {"volume_Å3_per_atom": 17.23, "density_g_per_cm3": 7.25, "formation_energy_eV_per_atom": -1.567, "cohesive_energy_eV_per_atom": 4.57, "band_gap_eV": 2.84, "least_direct_gap_eV": 2.9, "formation_energy_with_spin_orbit_eV_per_atom": -1.487, "band_gap_with_spin_orbit_eV": 2.71, "magnetic_order": "none"}, "structure": {"cell": {"a": 10.283, "c": 10.727}, "sites": [["Pb", "1a", 0, 0, 0], ["Pb", "1a", 0, 0, 0.3275], ["Pb", "1a", 0, 0, 0.6495], ["Pb", "1b", "1/3", "2/3", 0.3256], ["Pb", "1b", "1/3", "2/3", 0.6676], ["Pb", "1b", "1/3", "2/3", 0.9912], ["Pb", "3d", 0.3965, 0.0599, 0.5103], ["Pb", "3d", 0.408, 0.0804, 0.1437], ["Pb", "3d", 0.4119, 0.3394, 0.8488], ["Ge", "3d", 0.0556, 0.7165, 0.1695], ["Ge", "3d", 0.0529, 0.3274, 0.8325], ["Ge", "3d", 0.0645, 0.7091, 0.4728], ["O", "3d", 0.023, 0.6235, 0.3193], ["O", "3d", 0.0837, 0.8319, 0.8683], ["O", "3d", 0.1522, 0.5252, 0.8315], ["O", "3d", 0.1678, 0.4183, 0.1575], ["O", "3d", 0.1684, 0.1649, 0.4898], ["O", "3d", 0.1922, 0.1441, 0.1606], ["O", "3d", 0.1948, 0.4587, 0.4748], ["O", "3d", 0.2872, 0.0376, 0.6911], ["O", "3d", 0.3559, 0.094, 0.943], ["O", "3d", 0.4296, 0.4208, 0.0603], ["O", "3d", 0.4339, 0.4288, 0.5833]], "relaxed_in": "r²SCAN", "starting_structure": "a measured one from the Crystallography Open Database", "before_relaxation": {"space_group": "P3", "cell": {"a": 10.229, "c": 10.663}, "sites": [["Pb", "1a", 0, 0, 0], ["Pb", "1a", 0, 0, 0.3237], ["Pb", "1a", 0, 0, 0.6526], ["Pb", "1b", "1/3", "2/3", 0.3255], ["Pb", "1b", "1/3", "2/3", 0.6631], ["Pb", "1b", "1/3", "2/3", 0.9866], ["Pb", "3d", 0.3967, 0.0619, 0.5056], ["Pb", "3d", 0.4098, 0.0801, 0.1395], ["Pb", "3d", 0.4155, 0.3394, 0.8396], ["Ge", "3d", 0.0526, 0.715, 0.1665], ["Ge", "3d", 0.0536, 0.3258, 0.8255], ["Ge", "3d", 0.0627, 0.7098, 0.4707], ["O", "3d", 0.0218, 0.6218, 0.3171], ["O", "3d", 0.0808, 0.8297, 0.8602], ["O", "3d", 0.1507, 0.5223, 0.8276], ["O", "3d", 0.1659, 0.4175, 0.1643], ["O", "3d", 0.1685, 0.1623, 0.491], ["O", "3d", 0.1873, 0.1429, 0.1617], ["O", "3d", 0.1933, 0.4562, 0.4816], ["O", "3d", 0.2938, 0.0454, 0.6898], ["O", "3d", 0.3482, 0.0913, 0.9431], ["O", "3d", 0.425, 0.4213, 0.0585], ["O", "3d", 0.4408, 0.4292, 0.5841]]}}, "measured": ["Measured at 298 K: a = 10.229 Å and c = 10.663 Å (Baikie et al., Acta Crystallographica B, 2010; COD 2104666). The relaxed volume is 1.7% larger. In the measured cell, the relaxed fractional coordinates put every atom within 0.10 Å of its measured place."], "notes_on_the_results": {"notes": ["Relaxed Pb₅Ge₃O₁₁: space group P3, 57 atoms in the primitive cell, 17.23 Å³ per atom, 7.25 g/cm³", "Neighbours: Pb1 has 6 O (3 at 2.48 and 3 at 2.69 Å). Pb2 has 6 O (3 at 2.44 and 3 at 2.53 Å) [distorted PbO₆ trigonal prism]. Pb3, Pb5 and Pb6 have 6 O (3 at 2.41 to 2.44 and 3 at 2.80 to 2.87 Å) [3 more O at 3.22 to 3.28 Å]. Pb4 has 9 O (3 at 2.47, 3 at 2.89 and 3 at 2.99 Å). Pb7 has 3 O (1 at 2.20, 1 at 2.27 and 1 at 2.30 Å) [PbO₃ trigonal pyramid]. Pb8 has 4 O (2 at 2.24, 1 at 2.40 and 1 at 2.62 Å) [PbO₄, all to one side, with angles of 78 to 162°]. Pb9 has 5 O at 2.21 to 2.97 Å [1 more O at 3.19 Å]. Ge1, Ge2 and Ge3 have 4 O at 1.73 to 1.81 Å [GeO₄ tetrahedron, angles 102 to 116°]. O1 has 2 Ge at 1.81 Å (128° apart) and 1 Pb at 2.99 Å. O2, O8 and O11 have 1 Ge at 1.74 to 1.75 Å and 2 Pb (1 at 2.20 to 2.27 and 1 at 2.69 to 2.97 Å). O3 and O6 have 1 Ge at 1.74 to 1.76 Å and 3 Pb at 2.41 to 2.70 Å. O4 has 1 Ge at 1.75 Å and 3 Pb (1 at 2.24, 1 at 2.87 and 1 at 2.89 Å). O5, O9 and O10 have 1 Ge at 1.73 to 1.77 Å and 2 Pb at 2.24 to 2.50 Å. O7 has 1 Ge at 1.78 Å and 3 Pb (1 at 2.30, 1 at 2.47 and 1 at 2.80 Å). The shortest Ge–Ge distance is 3.26 Å, Pb–Ge 3.40 Å and Pb–Pb 3.45 Å.", "Formation energy: −1.567 eV per atom, from fcc Pb (space group Fm-3m), Ge (space group Fd-3m) and O₂ molecules.", "Magnetism: no moments survive from a start with parallel spins.", "Band gap (r²SCAN): 2.84 eV, indirect, from A to L. The least direct gap is 2.90 eV, at L.", "Band gap in r²SCAN, with spin–orbit coupling: 2.71 eV, against 2.84 eV without it. The edges weren't searched for, so the gap with it may be narrower. With it the least direct gap is 2.73 eV.", "In r²SCAN the coupling raises the formation energy by 0.080 eV per atom, to −1.487."]}, "run_times": {"this_calculation": ["The learned potential PET-MAD, first guess at the structure, which DFT may not use (57 atoms): 19 s on 4 vCPUs (Intel Xeon).", "r²SCAN single point, 2 runs (57 atoms): 17 s (12 k-points, spin-polarised) and 27 s (4×4×4 k-mesh) on 16 vCPUs (AMD EPYC).", "r²SCAN single point (57 atoms, 9 k-points): 28 s on 4 vCPUs (AMD EPYC).", "r²SCAN relaxation (57 atoms, 12 k-points, 7 steps): 45 s on 16 vCPUs (Intel Xeon).", "r²SCAN single point with band energies, 2 runs (57 atoms, 12 k-points, bands at 14 k-points): 21 to 37 s each on 16 vCPUs.", "r²SCAN+SOC single point with band energies (57 atoms, 9 k-points, bands at 8 k-points): 95 s on 16 vCPUs (AMD EPYC).", "Together these used 68 vCPU-minutes."]}}